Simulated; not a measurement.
{"formula": "NaMg2MnBr8", "space_group": "P2/m", "property": "magnetic ground state among collinear orders", "method": {"name": "r²SCAN+U+rVV10 (U = 1.7 eV on Mn)", "program": "dft", "known_error": "On oxides and halides with a U in our tests, it told rightly whether a magnet has a net moment or is an antiferromagnet in 158 of 184, missed measured ordered moments by 0.3 μB on average, and gave an order to 10 of 11 that really have none. Its competing phases and elements may have used any of our builds. Put on one zero, their energies agreed within 0.13 meV per atom in nine of ten, but about one magnetic run in fifty ended in another state."}, "notes": ["The moments are spins alone, and a site's is that within a sphere whose radius is about 0.4 of its atom's shortest bond.", "A label such as Br3 counts that element's sites, in the structure's order.", "In our tests on five chlorides and bromides, the gap in r²SCAN with a U was up to 1.5 eV too narrow."], "caution": "Some of these results are doubtful; see the notes after them.", "structure": {"cell": {"a": 6.159, "b": 7.766, "c": 6.694, "beta": 91.82}, "sites": [["Na", "1a", 0, 0, 0], ["Mg", "2l", 0.5, 0.2556, 0.5], ["Mn", "1b", 0, 0.5, 0], ["Br", "2m", 0.2822, 0, 0.6569], ["Br", "2n", 0.2575, 0.5, 0.6523], ["Br", "4o", 0.2427, 0.2744, 0.1516]], "relaxed_in": "r²SCAN+U+rVV10 (U = 1.7 eV on Mn)", "starting_structure": "a calculated one from the Alexandria database"}, "values": {"magnetic_order": "antiferromagnetic", "kind_of_order_is_decided_in_this_method": true, "net_moment_μB_per_formula_unit": 0.0, "site_moments_μB": {"Mn": [4.07, -4.07], "Br3": [0.07, -0.07]}, "list_of_orders": [{"order": "the ground state's order (spins opposed in none of the Mn–Mn pairs at 6.16 Å, all at 6.69 Å and none at 7.77 Å)", "energy_meV_per_magnetic_atom": -2.7}, {"order": "spins opposed in all of the Mn–Mn pairs at 6.16 Å, none at 6.69 Å and none at 7.77 Å", "energy_meV_per_magnetic_atom": -1.3}, {"order": "spins opposed in all of the Mn–Mn pairs at 6.16 Å, all at 6.69 Å and none at 7.77 Å", "energy_meV_per_magnetic_atom": -1.0}, {"order": "spins opposed in none of the Mn–Mn pairs at 6.16 Å, all at 6.69 Å and all at 7.77 Å", "energy_meV_per_magnetic_atom": -0.9}, {"order": "parallel spins", "energy_meV_per_magnetic_atom": 0}]}, "ground_state": {"method": "r²SCAN+U+rVV10", "program": "dft", "energy_above_hull_meV_per_atom": 85}, "notes_on_the_results": {"notes": ["By their coarse meshes of k-points, the list's energies can be several meV off.", "Spins are parallel out to 6.16 Å, and opposed in all of the Mn–Mn pairs at 6.69 Å and in none at 7.77 Å. The spins form alternating (001) layers, 6.7 Å apart. With its spins parallel, the net moment is 4.00 μB per formula unit, which counts the spin outside the spheres too.", "This is the lowest state found from eight collinear starts. The list's distances and energies, per Mn, are from rougher runs with fewer k-points, on the structure relaxed from parallel spins. With the full k-points, and relaxed only where that promised a gain, this state lies 2.3 meV per Mn below parallel spins. Relaxing this order promised next to no gain, so its structure is the one to which the parallel start relaxed. The list leaves out further states, from −0.3 up.", "The electrons with a U may settle in several states, and this is the lowest that a search found in this cell."]}}